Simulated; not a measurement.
{"formula": "Mn3Al5", "space_group": "I4/mmm", "property": "magnetic moments under pressure", "method": {"name": "r²SCAN, from cells of slightly less and more volume with the shape and atoms relaxed, at 0 K", "program": "dft", "known_error": "In our tests of r²SCAN on three strongly magnetic metals, the net moment's fall with pressure was within 12% of the measured one in two of them, but three times too small in YFe₂, and in 29 crystals whose d ln m/d ln V was 1 or more, another meta-GGA found no magnetic order in half, and typically differed by a factor of two in the rest."}, "notes": ["r²SCAN can give V, Cr or Mn moments that are too large, or that the real metal lacks, and may then make it far too soft. In one test, on ten metals in which a third or more of the atoms were of those elements and had at least 1 μB, three bulk moduli were 24 to 43% below the measured ones, and the rest within 18%.", "The remaining notes are on the crystal's structure and ground state.", "A non-collinear magnetic order, of which none was calculated, may be lower.", "r²SCAN can give a metal moments that are too large, or that the real one lacks, and can choose the wrong order.", "r²SCAN's large moments on Mn made several metals' volumes over 5% too large in our tests."], "caution": "The crystal's structure or ground state is in some doubt; see the notes after the results.", "values": {"log_moment_slope_with_log_volume": 1.18, "hydrostatic_bulk_modulus_GPa": 100}, "structure": {"cell": {"a": 3.879, "c": 14.979}, "sites": [["Mn", "2a", 0, 0, 0], ["Mn", "4e", 0, 0, 0.2495], ["Al", "2b", 0, 0, 0.5], ["Al", "8g", 0, 0.5, 0.1312]], "relaxed_in": "r²SCAN", "starting_structure": "a calculated one from the Alexandria database"}, "ground_state": {"method": "r²SCAN", "program": "dft", "energy_above_hull_meV_per_atom": 0, "magnetic_order": "ferrimagnetic"}, "notes_on_the_results": {"notes": ["With 2% less and more volume (steps of 0.02 in ln V), and the shape and atoms relaxed, in the same magnetic order, the pressure changes by +2.09 and −1.92 GPa, which is a bulk modulus of 100 GPa. Each 1% of volume changes a by 0.33% and c by 0.34%.", "The integral of the spin density's size, which is 1.28 μB per atom, changes by −2.43% when squeezed and by +2.28% when stretched, so d ln m/d ln V is 1.18. The net moment changes by −0.048 and +0.048 μB per formula unit.", "The remaining notes are on the crystal's structure and ground state.", "Against the structure on which the magnetic orders were first compared, the lowest one's relaxation strains the crystal by up to 2.1% and shifts atoms by up to 0.06 Å."]}, "run_times": {"this_property": ["r²SCAN relaxation in a fixed cell, 5 runs (8 atoms, 800 k-points, spin-polarised): from 9 s (1 step) to 16 s (3 steps) on 16 vCPUs (AMD EPYC), summing to 63 s."]}}